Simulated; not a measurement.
{"formula": "SrMo6S8", "space_group": "R-3", "property": "electric field gradients and quadrupole couplings", "method": {"name": "r²SCAN", "program": "dft", "known_error": "In our tests on 74 crystals, none a known magnet or with a U, 83 quadrupole couplings lay typically 10% from the measured ones, but small ones can be far off, and in four salts with nearly degenerate d orbitals Fe's Mössbauer splittings were mostly 1.6 to 3 times too large."}, "notes": ["The gradients are for atoms at rest. Vzz is the tensor's principal value of largest size. A coupling is the size of eQVzz/h, for the isotope's tabulated quadrupole moment Q (Stone, IAEA, INDC(NDS)-0833, 2021). A site's number counts its element's sites in the structure's order.", "The gradients are those of the magnetic state, whose order, uneven filling of the orbitals or slight distortion can give a site a gradient or an asymmetry that the structure's symmetry forbids. Where it makes a site's atoms differ, the largest is given. An NQR line leaves out the hyperfine field of that order, which would split it."], "caution": "Some of these results are doubtful; see the notes after them.", "structure": {"cell": {"a": 9.314, "c": 11.623}, "sites": [["Sr", "3a", 0, 0, 0], ["Mo", "18f", 0.0133, 0.1704, 0.4052], ["S", "6c", 0, 0, 0.2467], ["S", "18f", 0.0115, 0.3768, 0.2517]], "relaxed_in": "r²SCAN", "starting_structure": "a measured one from the Crystallography Open Database"}, "values": {"sites": {"Sr": {"Vzz_1e21_V_per_m2": -7.05, "asymmetry": 0.0, "isotope": "87Sr", "quadrupole_coupling_size_MHz": 52.0, "highest_NQR_line_MHz": 8.67}, "Mo": {"Vzz_1e21_V_per_m2": -2.53, "asymmetry": 0.61, "isotope": "95Mo", "quadrupole_coupling_size_MHz": 1.34, "highest_NQR_line_MHz": 0.38}, "S1": {"Vzz_1e21_V_per_m2": -0.93, "asymmetry": 0.0, "Vzz_axis": "along c", "isotope": "33S", "quadrupole_coupling_size_MHz": 1.56, "highest_NQR_line_MHz": 0.778}, "S2": {"Vzz_1e21_V_per_m2": 3.02, "asymmetry": 0.86, "Vzz_axis": "towards a neighbouring Mo", "isotope": "33S", "quadrupole_coupling_size_MHz": 5.08, "highest_NQR_line_MHz": 2.84}}}, "ground_state": {"method": "r²SCAN", "program": "dft", "energy_above_hull_meV_per_atom": 0, "magnetic_order": "ferromagnetic"}, "notes_on_the_results": {"notes": ["By Löwdin's projections, S1's p orbital along the axis of Vzz holds 1.51 electrons, and the two across it 1.50 each on average; S2's p orbital along the axis of Vzz holds 1.48 electrons, and the two across it 1.55 each on average. These counts move charge from anions to cations, so they compare only between sites with like neighbours, and to about 0.03 electron. So small an imbalance says little about the gradient.", "At Sr and Mo, a coarser mesh of k-points may change the gradient by up to a quarter, or by 0.04 × 10²¹ V/m² where it is small.", "Where the asymmetry is near 1, Vzz's sign and axis say little.", "The remaining notes are on the crystal's structure and ground state.", "DFT often gives a metal weak moments that the real one lacks, so this one's may not be real.", "The ground state's Fermi level lies about 0.4 eV below a gap of about 1.2 eV, with 2 holes between them for every 15 atoms."]}, "run_times": {"this_property": ["r²SCAN single point with electric field gradients, 2 runs (15 atoms, spin-polarised): 25 s (324 k-points) and 44 s (686 k-points) on 16 vCPUs (AMD EPYC).", "r²SCAN single point (15 atoms, 324 k-points, spin-polarised): 65 s on 16 vCPUs (AMD EPYC).", "Together these used 36 vCPU-minutes."]}}